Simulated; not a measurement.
{"formula": "Lu5In3", "space_group": "P6_3/mcm", "property": "optical response and colour of a metal", "method": {"name": "r²SCAN", "program": "dft", "known_error": "In our tests on 21 metals, its reflectance near 633 nm missed the measured one by 4 percentage points in the median, but by 19 to 28 in copper, TiN and AuAl₂, and in an earlier test by 38 in VN."}, "notes": ["The spectrum is that of independent particles, without local fields or spin–orbit coupling. The free electrons' damping isn't calculated, but taken as 0.1 eV. The transitions between bands are smeared by 0.1 eV, and their lifetimes, which would smooth peaks and dips, are left out.", "A reflectance is a flat surface's at normal incidence, and the colour is that of its mirror reflection in daylight. They and ε are means over polarisations. The film is free-standing and has that mean ε, and the sunlight is AM1.5G. The sphere is far smaller than the wavelength, and a value for a range is a mean over photon energy. The dip is the lowest clear local minimum from 390 to 750 nm, and its place is only rough.", "The lowest plasmon is taken as the first energy at which ε₁ rises through zero with an ε₂ under 2, or under 5 if that zero is sharp. The strongest peak of energy loss can lie far higher. Over 8 eV ε₁ often grazes zero, so the plasmon can be many eV wide, and another zero could have counted. Its energy hasn't been tested against measurement.", "The remaining notes are on the crystal's structure and ground state.", "A real form can lie above another if it is made at high pressure or temperature. DFT can also misrank two forms, as r²SCAN puts rutile above anatase, and hcp Co above bcc."], "structure": {"cell": {"a": 8.821, "c": 6.372}, "sites": [["Lu", "4d", "1/3", "2/3", 0], ["Lu", "6g", 0.2369, 0, 0.25], ["In", "6g", 0.599, 0, 0.25]], "relaxed_in": "r²SCAN", "starting_structure": "a calculated one from the Materials Project"}, "values": {"unscreened_plasma_energy_of_free_electrons_eV": 2.02, "least_unscreened_plasma_energy_over_polarisations_eV": 1.94, "polarisation_of_plasmon_and_onset": "along c", "lowest_plasmon_eV": 13.08, "interband_onset_eV": null, "reflectance_percent": {"450 nm": 43, "550 nm": 60, "633 nm": 55, "650 nm": 55}, "permittivity_at_633_nm": {"ε1": -2.7, "ε2": 19}, "dip_in_reflectance": {"wavelength_nm": 670, "reflectance_percent": 55}, "interband_ε2": {"0.5 eV": 55, "0.75 eV": 40, "1 eV": 29, "1.25 eV": 30, "1.5 eV": 23, "2 eV": 19, "3 eV": 8.3, "5 eV": 8.1}, "plasmonic_quality_−ε1/ε2_at_633_nm": 0.15, "colour_CIELAB": {"L*": 81, "a*": -6, "b*": 13, "C*": 14}, "sunlight_absorbed_by_an_opaque_piece_percent": 44, "daylight_through_a_10_nm_film_percent": 29, "width_of_hyperbolic_range_eV": 0.0, "absorption_of_a_small_sphere_in_water_um2_per_um3": {"400 to 700 nm": 24, "700 to 1350 nm": 5.7}, "mean_interband_ε2_from_800_to_2500_nm": 34}, "ground_state": {"method": "r²SCAN", "program": "dft", "energy_above_hull_meV_per_atom": 7, "magnetic_order": "none"}, "notes_on_the_results": {"notes": ["The free electrons' plasma energy is 2.02 eV (1.9 across c and 2.2 along c). The plasmon is given for light polarised along c, where the crystal conducts best. That polarisation's ε₁ first rises through zero at 0.25 eV, but with an ε₂ of 114 that is too damped to count as a plasmon. The lowest zero that is sharp, or has little loss, is the plasmon at 13.08 eV.", "Up to 8 eV, the mean ε₂ of the transitions between bands has a local peak of 10 at 5.2 eV. For light polarised along c, the ε₂ of the transitions between bands is already over 1 at 0.3 eV, the lowest energy that is looked at, so no onset is given. A clear window, in which it stays under 1 just above the plasmon, is looked for only where the plasmon lies under 5 eV.", "At 633 nm, by axis, ε is 0.46 + 18i across c and −9.2 + 22i along c. Depending on the polarisation, it reflects 51% across c and 64% along c, a contrast of 13 points.", "Between 0.5 and 5 eV, a small sphere of it in water absorbs with its most prominent peak at 3.15 eV, where its cross-section for each volume is 49 μm² per μm³ and ε is −1.6 + 6.2i for the polarisation that absorbs most. The sphere's plasmon needs ε₁ near −3.5 and a small ε₂.", "From 1.26 eV to 1.63 eV, ε₁ is negative for one polarisation and positive for another, and that is the widest of several such stretches. But to count as hyperbolic it has to be larger in size than ε₂ in both, and no such range is 0.05 eV wide. Within that stretch it comes nearest at 1.52 eV, where ε is −4.2 + 22i across c and 4.5 + 26i along c.", "The remaining notes are on the crystal's structure and ground state.", "Another structure of this formula, one built by analogy with a form of Ho₅In₃, in space group I4/mcm, lies 6 meV per atom below the crystal."]}, "run_times": {"this_property": ["r²SCAN single point with independent-particle optics (16 atoms, 175 k-points, 333 bands, k·p interpolation between the k-points): 3.2 min on 4 vCPUs (AMD EPYC)."]}}